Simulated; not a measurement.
{"formula": "BaSr2Fe2O6", "space_group": "I4/mmm", "property": "band gap", "method": {"name": "HSE06, without phonons or spin–orbit coupling", "program": "dft", "known_error": "In our tests on 44 magnetic insulators of 3d metals, HSE06 missed the measured gap, mostly an edge of absorption, by 0.7 eV on average, and was usually too wide."}, "notes": ["Whether the gap is direct is judged in the zone of the magnetic cell, which is twice as large as the crystal's primitive cell and folds its bands.", "Excitations within a partly filled d shell can absorb light far below this gap.", "The remaining notes are on the crystal's structure and ground state.", "r²SCAN+U can choose the wrong magnetic order, or give one to a crystal that really has none."], "values": {"band_gap_eV": 2.88, "gap_type": "indirect", "least_direct_gap_eV": 3.13, "sizes_of_the_largest_moments_within_atomic_spheres_μB": {"Fe": 3.76, "O": 0.21}}, "structure": {"cell": {"a": 3.929, "c": 20.738}, "sites": [["Ba", "2a", 0, 0, 0], ["Sr", "4e", 0, 0, 0.1823], ["Fe", "4e", 0, 0, 0.3912], ["O", "4e", 0, 0, 0.3008], ["O", "8g", 0, 0.5, 0.0915]], "relaxed_in": "r²SCAN+U (U = 2.5 eV on Fe)", "starting_structure": "a calculated one from the Open Quantum Materials Database"}, "ground_state": {"method": "r²SCAN+U", "program": "dft", "energy_above_hull_meV_per_atom": 29, "band_gap_eV": 1.97, "magnetic_order": "antiferromagnetic"}, "run_times": {"this_property": ["HSE06 single point with band energies (22 atoms, 20 k-points, bands at 5 k-points, spin-polarised): 33 s on 16 vCPUs (AMD EPYC)."]}}